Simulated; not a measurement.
{"material": "P-3m1 PtSe₂(0001) on Pm-3n Nb₃Au(111)", "family": "joints between two conductors", "design": {"substrate": "Nb3Au", "film": "PtSe2", "fit": 1}, "method": "One abrupt interface between two stoichiometric slabs in vacuum, at 0 K, with the film strained to the substrate. Indices are on the axes of each space group's standard setting. Each crystal was relaxed beforehand in r²SCAN+rVV10 in VASP. The learned potential PET-MAD ranked its faces and endings, and with D3 chose the arrangement, and but for magnetic metals and some other magnets set the film's thinning and inner displacements and each slab's far face, which DFT holds as they are. r²SCAN+rVV10 in our DFT code (PAW, 480 eV, dipole correction) relaxed up to 6 Å on each side of the interface, and the same atoms of each slab alone, for up to three pairs of endings. The values are those of the pair with the highest work of separation less the cost of its two cuts, which is the potential's less what the bare slabs gain in DFT.", "check_against_measurements": {"summary": "The works were compared with published values for 30 pairs. The 6 pairs of solid elements, whose values rest on estimated surface energies, were 0.27 J/m² off (root mean square), but the 24 of a metal on a carbide, nitride or boride, mostly measured as liquid drops and then raised by 28% (the median by which the solid metals' calculated surface energies exceed their liquids' measured surface tensions), were 1.3 J/m² too high on average, and their differences hardly beat predicting none (1.15 against 1.26 J/m²). The work functions of 41 faces, nearly all of elements, were 0.31 eV off, and 0.11 eV too low on average. Works between other compounds, and the distance, are unchecked. About a fifth of the library was added after this comparison: most of its magnets, ordered alloys and semimetals, every crystal of over 24 atoms, and those with Pr, Nd or a noble gas.", "properties": {"work of separation": {"bar": "missed, with an error in a change of 1.18 J/m², against a bar of 0.45 and 1.44 for predicting no change", "least_change_taken_as_resolved": "1.45 J/m²"}, "contact potential": {"bar": "missed, with an error in a change of 0.41 eV, against a bar of 0.30 and 0.82 for predicting no change", "least_change_taken_as_resolved": "0.45 eV"}}}, "warnings": ["Nothing tests how far the two crystals would react in time, or whether this interface could be grown. Other faces, endings or oxygen contents can give very different values."], "caution": "Some of these results are doubtful; see the notes after them.", "substrate": {"formula": "Nb3Au", "space_group": "Pm-3n", "lattice_lengths_A": [5.203, 5.203, 5.203], "face": "(111)", "cells_in_the_ending": 1, "outer_planes_before_relaxing": "Nb₃, Au at 0.8 Å, Nb₃ at 1.5 Å, Au at 2.3 Å", "on_the_relaxed_bare_face": "each element's outermost atom lies at a depth of 0.0 Å for Nb and 0.4 Å for Au", "bare_work_function_eV": 3.99}, "film": {"formula": "PtSe2", "space_group": "P-3m1", "lattice_lengths_A": [3.73, 3.73, 5.346], "face": "(0001)", "cells_in_the_ending": 1, "outer_planes_before_relaxing": "Se, Pt at 1.3 Å, Se at 2.6 Å", "on_the_relaxed_bare_face": "each element's outermost atom lies at a depth of 0.0 Å for Se and 1.3 Å for Pt", "note": "The lattice lengths are the unstrained crystal's, and the bare levels the strained film's.", "bare_work_function_eV": 4.94}, "fit": "4 cells of PtSe₂(0001) on 1 of Nb₃Au(111), with [1-210] along [10-1], in 46.9 Å² and 68 atoms; the film is strained by −1.4% and −1.4% in the plane and +2.2% along its normal", "values": {"work_of_separation_J_per_m2": 2.38, "shortest_distance_across_A": 2.6, "contact_potential_eV": 0.95}, "standard_errors": {"contact_potential_eV": 0.22}, "definitions": {"work_of_separation_J_per_m2": "The energy to part the interface into two relaxed slabs, with the film still strained.", "shortest_distance_across_A": "The shortest distance between an atom of the substrate and one of the film.", "contact_potential_eV": "The film's work function less the substrate's, on the bare faces that join.", "standard_errors": "Rough allowances for tied endings, a field in a slab, charge in r²SCAN's bands or a semimetal's gap on the k-mesh. They aren't statistical, and leave out the method's own error."}, "search": ["the learned potential PET-MAD, with D3's dispersion, relaxed 32 placings of 2 pairs of endings, and has a work of separation of 2.76 J/m² for this one", "Nb₃Au ends, before relaxing and in one cell of its face, in Nb₃, Au at 0.8 Å, Nb₃ at 1.5 Å, Au at 2.3 Å", "PtSe₂ ends, before relaxing and in one cell of its face, in Se, Pt at 1.3 Å, Se at 2.6 Å"], "other_endings": ["in the same DFT with Nb₃Au ending in Au, Nb₃ at 0.8 Å, Au at 1.5 Å, Nb₃ at 2.3 Å, which ranks 0.77 J/m² behind: contact potential +0.83 eV and work of separation 1.62 J/m², with a bare work function of 4.11 eV for Nb₃Au and Se–Nb nearest across (its joined cell's furthest atom, of Au, moved 0.33 Å)"], "bonding": "shortest distance across 2.60 Å (Se–Nb, the film's atom first); contacts within 1.17 times their covalent radii and 0.7 Å of both atoms' shortest: Se–Nb 32.0 per nm² at 2.60–2.97 Å, Pt–Nb 6.4 per nm² at 3.01 Å", "structure": {"cell_A": [[7.359, 0.0, 0.0], [-3.679, 6.373, 0.0], [0.0, 0.0, 40.32]], "symbols": "Au Nb Nb Nb Au Nb Nb Nb Au Nb Nb Nb Au Nb Nb Nb Au Nb Nb Nb Au Nb Nb Nb Au Nb Nb Nb Au Nb Nb Nb Se Pt Se Se Pt Se Se Pt Se Se Pt Se Se Pt Se Se Pt Se Se Pt Se Se Pt Se Se Pt Se Se Pt Se Se Pt Se Se Pt Se", "substrate_atoms": 32, "positions_from_the_learned_potential_A": [[-0.01, 4.25, 7.25], [2.95, 4.79, 7.93], [1.73, 0.17, 7.93], [6.35, 1.43, 7.93], [3.68, 2.12, 8.44], [1.06, 5.84, 9.26], [-1.91, 4.37, 9.26], [0.85, 2.54, 9.26], [-3.68, 6.37, 10.19], [2.78, 0.53, 10.69], [5.5, 2.14, 10.69], [2.75, 3.7, 10.69], [-0.0, 4.25, 11.48], [0.94, 1.63, 12.27], [5.47, 0.0, 12.27], [4.62, 4.74, 12.27], [3.68, 2.12, 12.98], [-0.91, 2.65, 13.73], [1.83, 4.26, 13.73], [-0.93, 5.83, 13.73], [3.68, 6.37, 14.48], [4.61, 3.78, 15.22], [1.77, 2.11, 15.22], [4.64, 0.49, 15.22], [-0.0, 4.25, 16.01], [2.72, 4.85, 16.76], [-1.89, 6.31, 16.76], [-0.85, 1.59, 16.76], [3.67, 2.13, 17.21], [0.79, 6.02, 18.18], [-1.94, 4.05, 18.17], [1.13, 2.68, 18.18], [3.68, 2.14, 33.07], [1.85, 3.2, 31.74], [3.68, 4.26, 30.42], [3.68, 2.13, 27.68], [1.84, 3.19, 26.35], [3.68, 4.25, 25.01], [3.68, 2.13, 22.23], [1.84, 3.16, 21.05], [3.14, 4.49, 19.36], [-1.83, 5.32, 33.07], [0.01, 0.01, 31.74], [1.84, 1.07, 30.42], [-1.84, 5.32, 27.68], [0.0, 0.01, 26.35], [1.84, 1.07, 25.01], [-2.08, 5.16, 22.48], [0.0, 0.0, 21.02], [1.9, 0.48, 19.35], [0.01, 2.14, 33.07], [-1.83, 3.2, 31.74], [0.0, 4.26, 30.42], [0.0, 2.13, 27.68], [-1.84, 3.19, 26.35], [0.0, 4.25, 25.01], [0.25, 1.99, 22.49], [5.49, 3.2, 21.05], [-0.0, 4.25, 19.91], [1.85, 5.32, 33.07], [3.68, 0.01, 31.74], [5.52, 1.07, 30.42], [1.84, 5.32, 27.68], [3.68, 0.01, 26.35], [5.52, 1.07, 25.01], [1.83, 5.6, 22.48], [3.7, 0.02, 21.05], [5.99, 1.41, 19.36]], "relaxed_positions_A": [[-0.01, 4.25, 7.25], [2.95, 4.79, 7.93], [1.73, 0.17, 7.93], [6.35, 1.43, 7.93], [3.68, 2.12, 8.44], [1.06, 5.84, 9.26], [-1.91, 4.37, 9.26], [0.85, 2.54, 9.26], [-3.68, 6.37, 10.19], [2.78, 0.53, 10.69], [5.5, 2.14, 10.69], [2.75, 3.7, 10.69], [-0.0, 4.25, 11.48], [0.94, 1.63, 12.27], [5.47, 0.0, 12.27], [4.62, 4.74, 12.27], [3.68, 2.12, 12.98], [-0.91, 2.64, 13.76], [1.84, 4.26, 13.76], [-0.94, 5.84, 13.76], [3.68, 6.37, 14.48], [4.61, 3.78, 15.19], [1.78, 2.1, 15.2], [4.65, 0.49, 15.19], [0.0, 4.25, 16.04], [2.76, 4.85, 16.79], [-1.9, 6.33, 16.79], [-0.86, 1.56, 16.79], [3.68, 2.12, 17.21], [0.84, 6.03, 18.26], [-1.95, 4.08, 18.26], [1.12, 2.64, 18.26], [3.68, 2.13, 33.1], [1.84, 3.19, 31.76], [3.68, 4.25, 30.45], [3.68, 2.13, 27.71], [1.84, 3.19, 26.38], [3.68, 4.25, 25.04], [3.68, 2.13, 22.29], [1.83, 3.17, 21.13], [3.11, 4.52, 19.42], [-1.84, 5.32, 33.1], [0.0, 0.01, 31.76], [1.84, 1.07, 30.45], [-1.84, 5.31, 27.71], [-0.0, 0.0, 26.38], [1.84, 1.06, 25.04], [-2.01, 5.19, 22.53], [0.0, 0.0, 21.14], [1.89, 0.43, 19.41], [0.0, 2.13, 33.1], [-1.84, 3.19, 31.76], [0.0, 4.25, 30.45], [-0.0, 2.13, 27.71], [-1.84, 3.19, 26.38], [-0.0, 4.25, 25.04], [0.2, 2.04, 22.53], [5.51, 3.2, 21.14], [0.0, 4.25, 19.96], [1.84, 5.32, 33.1], [3.68, 0.01, 31.76], [5.52, 1.07, 30.45], [1.84, 5.31, 27.71], [3.68, 0.0, 26.38], [5.52, 1.06, 25.04], [1.82, 5.53, 22.53], [3.7, 0.0, 21.13], [6.04, 1.43, 19.42]], "largest_force_eV_per_A": 0.045}, "notes_on_the_results": {"warnings": ["PtSe₂ has few states at its Fermi level, which its faces, strain or doping can therefore move, and it's calculated without spin–orbit coupling. On this k-mesh its slab shows a gap of 0.45 eV, within which that level is unsure, and the standard errors allow half of it.", "The calculated cell of PtSe₂ differs in shape from its measured one by over 5%, so the fit and the strains may not be the real crystal's."]}, "run_times": ["structure search with the learned potential PET-MAD and D3 (68 atoms): 135 s on 16 vCPUs (Intel Xeon).", "r²SCAN+rVV10 relaxation of a slab in our DFT code, 5 runs (32 to 68 atoms): 36 to 240 s each on 16 vCPUs (Intel Xeon).", "r²SCAN+rVV10 single point of a slab in our DFT code, 2 runs (68 atoms): 146 to 153 s each on 60 vCPUs (AMD EPYC, Intel Xeon).", "r²SCAN+rVV10 single point of a slab in our DFT code, 3 runs (32 to 36 atoms): 95 to 147 s each on 16 vCPUs (Intel Xeon)."]}